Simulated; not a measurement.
{"material": "Pd(111) on Mo-ended MoC(0001) (tungsten carbide structure)", "family": "metal films on conducting carbides and nitrides", "design": {"metal": "Pd(111)", "substrate": "MoC(0001):Mo"}, "interface": "Pd(111) on Mo-ended MoC(0001) (tungsten carbide structure)", "metal_structure": "fcc", "model": "A clean film on a clean face, at 0 K. It is strained to a common cell with at least six of its atoms to a layer, and never to a smaller one or a multiple of that, even where the two lattices match, so it usually meets the face at many different sites. The work of adhesion is the work to part them, or twice the metal's surface energy if that is less. The contact angle follows from it by the Young–Dupré equation.", "method": "r²SCAN+rVV10 with PAW at 450 eV, in the DFT code. The learned potential PET-MAD searched for the face's reconstruction and the film's placing, and DFT relaxed the lowest that it found, with the ceramic's lower half held and the film's outer layers rigid. There is no dipole correction. Each material's crystal and surface energy, and an insulator's band edges, were calculated once beforehand, and aren't among this design's timed runs.", "check_against_measurements": {"summary": "The work of adhesion was compared with published wetting, mostly read at second hand (Samsonov 1980, Xiao 1996, Nicholas 1998, Frage 2002, and others). Nearly all is of liquid drops, whose works were divided by 0.78, the median ratio of the liquids' measured tensions to the calculated surface energies. Only six pairs on these crystals were scored, too few for a verdict. Changes between Ag, Cu, Co and Ni on TiN were 0.89 J/m² off, against 1.68 for predicting none. The one change of substrate was 2.7 J/m² off, against a single doubtful angle for Co on ZrN, so the least change is supported only for a change of metal. On TiN and TiC, Ag, Cu, Co and Sn came out 0.5 to 1.2 J/m² too high. Pairs that reacted in the laboratory or were disputed were left out, though some are allowed here, such as Co on TiC. The angle was not scored, and the height is unchecked. Those six are all on the rock salt structure. Two that were found later, Cu on Mo₂C and Ag on Ti₂SnC, were missed by 0.1 and 0.2 J/m². The second was calculated to wet fully, so its value is just twice silver's surface energy. The other structures are unchecked, as are films of Sb, Bi and compounds.", "properties": {"work of adhesion": {"bar": "missed, with an error in a change of 1.30 J/m² where at most 0.45 was allowed, on 4 independent changes where 8 were needed", "least_change_taken_as_resolved": "1.5 J/m²"}}}, "warnings": ["This face's ending names its highest atoms, or an ionic crystal's highest cation, which needn't make up its whole outer plane."], "work_of_adhesion_J_per_m2": 3.78, "work_to_part_J_per_m2": 4.81, "work_to_part_before_sides_relax_J_per_m2": 5.04, "work_to_part_by_PET_MAD_J_per_m2": 4.22, "given_back_as_sides_relax_J_per_m2": {"film": 0.16, "ceramic": 0.06}, "contact_angle_degrees": 0, "metal_surface_energy_J_per_m2": 1.89, "ceramic_surface_energy_mean_of_both_faces_J_per_m2": 5.04, "first_layer_above_highest_ceramic_atom_angstrom": 2.23, "first_layer_to_nearest_ceramic_atom": {"Pd–Mo": {"least_angstrom": 2.45, "mean_angstrom": 2.58, "film_atoms": 13, "film_atoms_near_the_least": 13, "near_means_within_angstrom": 0.35}, "Pd–C": {"least_angstrom": 3.54, "mean_angstrom": 3.7, "film_atoms": 13, "film_atoms_near_the_least": 12, "near_means_within_angstrom": 0.35}}, "in_the_top_angstrom_of_a_cell_of_the_bare_face": "1 Mo", "area_angstrom2": 87.8, "film_principal_strains": [0.0146, 0.0146], "angle_as_laid_between_film_shortest_in_plane_bond_and_face_shortest_repeat_degrees": 16.1, "k_mesh": [3, 3, 1], "crystals": ["MoC is indexed in P-6m2, with a = 2.906 Å, c = 2.815 Å, as DFT relaxed it. It started from the Materials Project's entry mp-2305, which PET-MAD relaxed first."], "structure_relaxed_by_PET_MAD": {"cell_angstrom": [[8.718, 5.033, 0.0], [-8.718, 5.033, 0.0], [0.0, 0.0, 26.736]], "elements": ["Mo", "Mo", "Mo", "Mo", "Mo", "Mo", "Mo", "Mo", "Mo", "Mo", "Mo", "Mo", "C", "C", "C", "C", "C", "C", "C", "C", "C", "C", "C", "C", "Mo", "Mo", "Mo", "Mo", "Mo", "Mo", "Mo", "Mo", "Mo", "Mo", "Mo", "Mo", "C", "C", "C", "C", "C", "C", "C", "C", "C", "C", "C", "C", "Mo", "Mo", "Mo", "Mo", "Mo", "Mo", "Mo", "Mo", "Mo", "Mo", "Mo", "Mo", "C", "C", "C", "C", "C", "C", "C", "C", "C", "C", "C", "C", "Pd", "Pd", "Pd", "Pd", "Pd", "Pd", "Pd", "Pd", "Pd", "Pd", "Pd", "Pd", "Pd", "Pd", "Pd", "Pd", "Pd", "Pd", "Pd", "Pd", "Pd", "Pd", "Pd", "Pd", "Pd", "Pd", "Pd", "Pd", "Pd", "Pd", "Pd", "Pd", "Pd", "Pd", "Pd", "Pd", "Pd", "Pd", "Pd", "Pd", "Pd", "Pd", "Pd", "Pd", "Pd", "Pd", "Pd", "Pd", "Pd", "Pd", "Pd", "Pd"], "positions_angstrom": [[-5.751, 5.044, 12.197], [-4.351, 2.498, 12.2], [-2.786, 4.967, 12.205], [-1.45, 7.566, 12.207], [-1.438, 2.462, 12.197], [0.064, 5.024, 12.2], [1.455, 7.668, 12.206], [-8.724, 5.122, 12.203], [1.449, 2.505, 12.196], [2.85, 5.056, 12.2], [-4.425, 7.486, 12.201], [5.711, 4.966, 12.205], [-5.797, 3.36, 10.84], [4.338, 5.869, 10.841], [-2.901, 3.334, 10.842], [-1.424, 5.877, 10.86], [-1.501, 0.818, 10.855], [-0.003, 3.356, 10.846], [1.461, 5.921, 10.848], [-0.009, 8.417, 10.859], [1.468, 0.827, 10.844], [2.905, 3.36, 10.848], [-4.315, 5.834, 10.852], [5.788, 3.329, 10.862], [-5.806, 5.032, 9.414], [-4.359, 2.515, 9.414], [-2.898, 5.03, 9.417], [-1.454, 7.552, 9.413], [-1.457, 2.512, 9.415], [0.004, 5.038, 9.416], [1.451, 7.559, 9.417], [-0.005, 0.002, 9.418], [1.453, 2.516, 9.418], [2.902, 5.037, 9.414], [4.359, 2.511, 9.417], [5.804, 5.027, 9.418], [-5.812, 3.356, 8.069], [4.359, 5.872, 8.069], [-2.906, 3.356, 8.069], [-1.453, 5.872, 8.069], [-1.453, 0.839, 8.069], [0.0, 3.356, 8.069], [1.453, 5.872, 8.069], [-0.0, 8.389, 8.069], [1.453, 0.839, 8.069], [2.906, 3.356, 8.069], [-4.359, 5.872, 8.069], [5.812, 3.356, 8.069], [-5.812, 5.034, 6.581], [-4.359, 2.518, 6.581], [-2.906, 5.034, 6.581], [-1.453, 7.551, 6.581], [-1.453, 2.518, 6.581], [0.0, 5.034, 6.581], [1.453, 7.551, 6.581], [0.0, 0.001, 6.581], [1.453, 2.518, 6.581], [2.906, 5.034, 6.581], [4.359, 2.518, 6.581], [5.812, 5.034, 6.581], [-5.811, 3.357, 5.5], [4.36, 5.873, 5.5], [-2.905, 3.357, 5.5], [-1.452, 5.873, 5.5], [-1.452, 0.84, 5.5], [0.001, 3.357, 5.5], [1.454, 5.873, 5.5], [0.001, 8.39, 5.5], [1.454, 0.84, 5.5], [2.907, 3.357, 5.5], [-4.358, 5.873, 5.5], [5.813, 3.357, 5.5], [0.604, 9.198, 14.498], [2.478, 11.334, 14.467], [-0.073, 12.183, 14.468], [-2.845, 13.005, 14.417], [3.178, 8.547, 14.408], [4.747, 13.424, 14.524], [1.985, 13.979, 14.464], [-0.934, 14.833, 14.528], [5.055, 10.71, 14.493], [-1.894, 10.262, 14.496], [4.06, 16.0, 14.41], [9.95, 11.481, 14.465], [7.278, 12.445, 14.65], [1.7, 8.179, 16.754], [3.643, 10.144, 16.745], [0.994, 10.929, 16.738], [-1.665, 11.78, 16.745], [-4.35, 12.501, 16.719], [5.684, 12.107, 16.8], [3.049, 12.87, 16.738], [0.36, 13.665, 16.74], [6.325, 9.416, 16.766], [7.737, 14.052, 16.789], [5.084, 14.865, 16.768], [2.413, 15.565, 16.738], [8.422, 11.296, 16.794], [2.807, 7.072, 18.989], [4.818, 9.008, 18.989], [2.136, 9.782, 18.989], [-0.546, 10.557, 18.989], [-3.229, 11.331, 18.989], [6.83, 10.944, 18.989], [4.148, 11.718, 18.989], [1.465, 12.493, 18.989], [-1.217, 13.267, 18.989], [8.842, 12.88, 18.989], [6.16, 13.654, 18.989], [3.477, 14.429, 18.989], [0.795, 15.203, 18.989], [0.571, 9.395, 21.236], [2.583, 11.331, 21.236], [-0.099, 12.106, 21.236], [-2.782, 12.88, 21.236], [3.254, 8.621, 21.236], [4.595, 13.267, 21.236], [1.912, 14.042, 21.236], [-0.77, 14.816, 21.236], [5.266, 10.557, 21.236], [-2.111, 10.17, 21.236], [3.924, 15.977, 21.236], [9.96, 11.718, 21.236], [7.277, 12.493, 21.236]]}, "structure_relaxed_by_DFT": {"cell_angstrom": [[8.718, 5.033, 0.0], [-8.718, 5.033, 0.0], [0.0, 0.0, 26.736]], "elements": ["Mo", "Mo", "Mo", "Mo", "Mo", "Mo", "Mo", "Mo", "Mo", "Mo", "Mo", "Mo", "C", "C", "C", "C", "C", "C", "C", "C", "C", "C", "C", "C", "Mo", "Mo", "Mo", "Mo", "Mo", "Mo", "Mo", "Mo", "Mo", "Mo", "Mo", "Mo", "C", "C", "C", "C", "C", "C", "C", "C", "C", "C", "C", "C", "Mo", "Mo", "Mo", "Mo", "Mo", "Mo", "Mo", "Mo", "Mo", "Mo", "Mo", "Mo", "C", "C", "C", "C", "C", "C", "C", "C", "C", "C", "C", "C", "Pd", "Pd", "Pd", "Pd", "Pd", "Pd", "Pd", "Pd", "Pd", "Pd", "Pd", "Pd", "Pd", "Pd", "Pd", "Pd", "Pd", "Pd", "Pd", "Pd", "Pd", "Pd", "Pd", "Pd", "Pd", "Pd", "Pd", "Pd", "Pd", "Pd", "Pd", "Pd", "Pd", "Pd", "Pd", "Pd", "Pd", "Pd", "Pd", "Pd", "Pd", "Pd", "Pd", "Pd", "Pd", "Pd", "Pd", "Pd", "Pd", "Pd", "Pd", "Pd"], "positions_angstrom": [[-5.755, 5.038, 12.234], [-4.356, 2.504, 12.23], [-2.806, 4.968, 12.244], [-1.454, 7.574, 12.234], [-1.452, 2.468, 12.24], [0.051, 5.035, 12.231], [1.464, 7.65, 12.239], [-8.729, 5.11, 12.24], [1.45, 2.504, 12.24], [2.855, 5.066, 12.237], [-4.427, 7.491, 12.236], [5.712, 4.986, 12.243], [-5.797, 3.363, 10.87], [4.336, 5.872, 10.872], [-2.9, 3.336, 10.874], [-1.425, 5.884, 10.895], [-1.497, 0.823, 10.887], [-0.004, 3.358, 10.889], [1.458, 5.919, 10.876], [-0.012, 8.421, 10.894], [1.465, 0.831, 10.882], [2.9, 3.362, 10.884], [-4.318, 5.839, 10.885], [5.784, 3.328, 10.898], [-5.805, 5.032, 9.43], [-4.358, 2.515, 9.43], [-2.894, 5.028, 9.434], [-1.455, 7.552, 9.434], [-1.455, 2.512, 9.432], [0.005, 5.04, 9.43], [1.452, 7.563, 9.432], [-0.007, 0.003, 9.432], [1.452, 2.516, 9.432], [2.902, 5.036, 9.43], [4.358, 2.508, 9.432], [5.8, 5.026, 9.435], [-5.812, 3.356, 8.069], [4.359, 5.872, 8.069], [-2.906, 3.356, 8.069], [-1.453, 5.872, 8.069], [-1.453, 0.839, 8.069], [0.0, 3.356, 8.069], [1.453, 5.872, 8.069], [0.0, 8.389, 8.069], [1.453, 0.839, 8.069], [2.906, 3.356, 8.069], [-4.359, 5.872, 8.069], [5.812, 3.356, 8.069], [-5.812, 5.034, 6.581], [-4.359, 2.518, 6.581], [-2.906, 5.034, 6.581], [-1.453, 7.551, 6.581], [-1.453, 2.518, 6.581], [0.0, 5.034, 6.581], [1.453, 7.551, 6.581], [0.0, 0.001, 6.581], [1.453, 2.518, 6.581], [2.906, 5.034, 6.581], [4.359, 2.518, 6.581], [5.812, 5.034, 6.581], [-5.811, 3.357, 5.5], [4.36, 5.873, 5.5], [-2.905, 3.357, 5.5], [-1.452, 5.873, 5.5], [-1.452, 0.84, 5.5], [0.001, 3.357, 5.5], [1.454, 5.873, 5.5], [0.001, 8.39, 5.5], [1.454, 0.84, 5.5], [2.907, 3.357, 5.5], [-4.358, 5.873, 5.5], [5.813, 3.357, 5.5], [0.566, 9.124, 14.483], [2.399, 11.274, 14.481], [-0.072, 12.253, 14.484], [-2.878, 13.067, 14.415], [3.14, 8.509, 14.404], [4.833, 13.44, 14.499], [2.077, 13.935, 14.473], [-0.934, 14.845, 14.522], [4.987, 10.725, 14.471], [-1.855, 10.322, 14.477], [4.11, 16.003, 14.404], [9.992, 11.414, 14.443], [7.282, 12.416, 14.675], [1.691, 8.177, 16.755], [3.635, 10.133, 16.744], [0.969, 10.915, 16.73], [-1.678, 11.79, 16.744], [-4.355, 12.499, 16.721], [5.678, 12.093, 16.786], [3.064, 12.852, 16.722], [0.367, 13.675, 16.733], [6.319, 9.425, 16.763], [7.712, 14.053, 16.772], [5.08, 14.862, 16.766], [2.419, 15.562, 16.74], [8.438, 11.295, 16.787], [2.802, 7.07, 18.977], [4.814, 9.006, 18.977], [2.131, 9.78, 18.977], [-0.551, 10.555, 18.977], [-3.234, 11.329, 18.977], [6.826, 10.942, 18.977], [4.143, 11.716, 18.977], [1.461, 12.49, 18.977], [-1.222, 13.265, 18.977], [8.837, 12.878, 18.977], [6.155, 13.652, 18.977], [3.472, 14.426, 18.977], [0.79, 15.201, 18.977], [0.566, 9.393, 21.223], [2.578, 11.329, 21.223], [-0.104, 12.103, 21.223], [-2.786, 12.878, 21.223], [3.249, 8.619, 21.223], [4.59, 13.265, 21.223], [1.908, 14.039, 21.223], [-0.775, 14.814, 21.223], [5.261, 10.555, 21.223], [-2.116, 10.167, 21.223], [3.92, 15.975, 21.223], [9.955, 11.716, 21.223], [7.273, 12.49, 21.223]]}, "work_of_adhesion_is_capped": "The calculated work to part is larger than the metal's own work of cohesion, so the work of adhesion is the latter. The work to part is the interface's, and a margin of under about 0.1 J/m² doesn't settle which would break first.", "run_times": ["search of a film's placings with PET-MAD (124 atoms): 80 s on 16 vCPUs (AMD EPYC).", "r²SCAN+rVV10 relaxation of a slab, 5 runs (52 to 124 atoms): 56 to 947 s each on 16 vCPUs (AMD EPYC, Intel Xeon)."]}